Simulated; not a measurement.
{"formula": "SnGeTe2", "space_group": "R-3m", "property": "band gap under pressure", "method": {"name": "r²SCAN+rVV10, from cells of slightly less and more volume with the shape and atoms relaxed, at 0 K", "program": "dft", "known_error": "In our tests of r²SCAN on nine mostly stiff crystals without moments, the gap's dE/d ln V was on average 1.0 eV from the measured one and its dE/dP 7 meV per GPa, though a soft crystal's error per GPa can be many times that."}, "notes": ["The remaining notes are on the crystal's structure and ground state.", "With spin–orbit coupling a gap in r²SCAN+rVV10 is usually too narrow, so it needn't be nearer the real one than the gap without."], "caution": "Some of these results are doubtful; see the notes after them.", "values": {"gap_slope_with_pressure_meV_per_GPa": -84.5, "gap_slope_with_log_volume_eV": 4.25, "least_direct_gap_slope_with_log_volume_eV": 4.02, "hydrostatic_bulk_modulus_GPa": 50.3}, "structure": {"cell": {"a": 4.337, "c": 21.304}, "sites": [["Sn", "3a", 0, 0, 0], ["Ge", "3b", 0, 0, 0.5], ["Te", "6c", 0, 0, 0.2443]], "relaxed_in": "r²SCAN+rVV10", "starting_structure": "a calculated one from the Alexandria database"}, "ground_state": {"method": "r²SCAN+rVV10", "program": "dft", "energy_above_hull_meV_per_atom": 36, "band_gap_eV": 0.18, "band_gap_with_spin_orbit_eV": 0.0, "magnetic_order": "none"}, "notes_on_the_results": {"notes": ["With 1% less and more volume (steps of 0.01 in ln V), and the shape and atoms relaxed, the pressure changes by +0.51 and −0.49 GPa, which is a bulk modulus of 50.3 GPa. Each 1% of volume changes a by 0.34% and c by 0.32%.", "The r²SCAN+rVV10 gap changes by −43 meV when squeezed and by +42 meV when stretched, so dE/d ln V is 4.25 eV and dE/dP is −84.5 meV per GPa.", "The least direct gap changes by −40 meV when squeezed and by +40 meV when stretched, so its dE/d ln V is 4.02 eV and its dE/dP is −79.8 meV per GPa.", "Spin–orbit coupling closes the gap in r²SCAN+rVV10, so these values, which leave it out, may be far off.", "The remaining notes are on the crystal's structure and ground state.", "In r²SCAN+rVV10, a gap as narrow as this crystal's is often half the real one, or less."]}, "run_times": {"this_property": ["r²SCAN+rVV10 relaxation in a fixed cell, 5 runs (4 atoms, 392 k-points): from 8 s (1 step) to 11 s (2 steps) on 4 vCPUs (AMD EPYC), summing to 46 s.", "r²SCAN+rVV10 single point with band energies, 3 runs (4 atoms, 196 k-points): from 8 s (bands at 98 k-points) to 10 s (bands at 150 k-points) on 4 vCPUs (AMD EPYC), summing to 27 s.", "Together these used 4.9 vCPU-minutes."]}}